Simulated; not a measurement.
{"formula": "C18H15CrNO3", "space_group": "P-1", "property": "electric field gradients and quadrupole couplings", "method": {"name": "r²SCAN+rVV10", "program": "dft", "known_error": "In our tests on 74 crystals, 83 quadrupole couplings of various elements lay typically 10% from the measured ones, and within 25% four times in five, though small ones can be far off."}, "notes": ["The gradients are for atoms at rest. Vzz is the tensor's principal value of largest size. A coupling is the size of eQVzz/h, for the isotope's tabulated quadrupole moment Q (Stone, IAEA, INDC(NDS)-0833, 2021). A site's number counts its element's sites in the structure's order.", "Our tests had no ²H, and no ¹⁴N in a molecule. Where water or a CH₃, NH₃ or NH₄ group turns, a measured coupling is an average, and can be far smaller.", "The remaining notes are on the crystal's structure and ground state.", "In a crystal of molecules, the gap in r²SCAN+rVV10 was typically 35 to 45% narrower than by G₀W₀ in our tests."], "caution": "Some of these results are doubtful; see the notes after them.", "structure": {"cell": {"a": 7.853, "b": 10.054, "c": 10.762, "alpha": 92.39, "beta": 110.73, "gamma": 107.06}, "sites": [["N", "2i", 0.0404, 0.3791, 0.2054], ["H", "2i", 0.0699, 0.9368, 0.4097], ["H", "2i", 0.0721, 0.1541, 1.0163], ["H", "2i", 0.1019, 0.6754, 0.0205], ["H", "2i", 0.0969, 0.0255, 0.8231], ["H", "2i", 0.117, 0.8557, 0.6132], ["H", "2i", 0.1569, 0.3247, 0.576], ["H", "2i", 0.1826, 0.8096, 0.8476], ["H", "2i", 0.2481, 0.7647, 0.449], ["H", "2i", 0.2201, 0.5085, 0.0619], ["H", "2i", 0.2597, 0.559, 0.7944], ["H", "2i", 0.2844, 0.3914, 0.8501], ["H", "2i", 0.35, 0.5381, 0.519], ["H", "2i", 0.4333, 0.6547, 0.3543], ["H", "2i", 0.4261, 0.6616, 0.1187], ["H", "2i", 0.4201, 0.3746, 0.2122], ["Cr", "2i", 0.292, 0.9383, 0.2351], ["C", "2i", 0.0058, 0.1729, 0.9147], ["C", "2i", 0.0201, 0.1004, 0.8066], ["C", "2i", 0.0285, 0.7603, 0.6321], ["C", "2i", 0.0636, 0.7353, 0.7633], ["C", "2i", 0.0733, 0.8768, 0.3253], ["C", "2i", 0.0955, 0.7295, 0.1069], ["C", "2i", 0.1221, 0.3393, 0.4718], ["C", "2i", 0.1744, 0.7801, 0.3476], ["C", "2i", 0.1859, 0.4744, 0.3056], ["C", "2i", 0.1878, 0.7059, 0.238], ["C", "2i", 0.2308, 0.4587, 0.4404], ["C", "2i", 0.3004, 0.6036, 0.2661], ["C", "2i", 0.359, 0.0306, 0.1084], ["C", "2i", 0.3459, 0.4902, 0.82], ["C", "2i", 0.3534, 0.5651, 0.1482], ["C", "2i", 0.3786, 0.1107, 0.3365], ["C", "2i", 0.468, 0.075, 0.6944], ["C", "2i", 0.4789, 0.4748, 0.1829], ["O", "2i", 0.3164, 0.0875, 0.6493], ["O", "2i", 0.4058, 0.0954, 0.0324], ["O", "2i", 0.434, 0.2221, 0.4]], "relaxed_in": "r²SCAN+rVV10", "starting_structure": "a measured one from the Crystallography Open Database"}, "values": {"sites": {"N": {"Vzz_1e21_V_per_m2": -9.66, "asymmetry": 0.27, "Vzz_axis": "at 59° to its shortest bond (to C)", "isotope": "14N", "quadrupole_coupling_size_MHz": 4.78, "highest_NQR_line_MHz": 3.9}, "H1": {"Vzz_1e21_V_per_m2": 2.86, "asymmetry": 0.06, "isotope": "2H", "quadrupole_coupling_size_MHz": 0.198, "highest_NQR_line_MHz": 0.151}, "H2": {"Vzz_1e21_V_per_m2": 2.84, "asymmetry": 0.05, "isotope": "2H", "quadrupole_coupling_size_MHz": 0.196, "highest_NQR_line_MHz": 0.149}, "H3": {"Vzz_1e21_V_per_m2": 2.71, "asymmetry": 0.07, "isotope": "2H", "quadrupole_coupling_size_MHz": 0.188, "highest_NQR_line_MHz": 0.144}, "H4": {"Vzz_1e21_V_per_m2": 2.93, "asymmetry": 0.07, "isotope": "2H", "quadrupole_coupling_size_MHz": 0.202, "highest_NQR_line_MHz": 0.155}, "H5": {"Vzz_1e21_V_per_m2": 2.89, "asymmetry": 0.06, "isotope": "2H", "quadrupole_coupling_size_MHz": 0.2, "highest_NQR_line_MHz": 0.153}, "H6": {"Vzz_1e21_V_per_m2": 2.83, "asymmetry": 0.04, "isotope": "2H", "quadrupole_coupling_size_MHz": 0.195, "highest_NQR_line_MHz": 0.148}, "H7": {"Vzz_1e21_V_per_m2": 2.74, "asymmetry": 0.08, "isotope": "2H", "quadrupole_coupling_size_MHz": 0.19, "highest_NQR_line_MHz": 0.146}, "H8": {"Vzz_1e21_V_per_m2": 2.85, "asymmetry": 0.08, "isotope": "2H", "quadrupole_coupling_size_MHz": 0.197, "highest_NQR_line_MHz": 0.151}, "H9": {"Vzz_1e21_V_per_m2": 2.71, "asymmetry": 0.04, "isotope": "2H", "quadrupole_coupling_size_MHz": 0.187, "highest_NQR_line_MHz": 0.142}, "H10": {"Vzz_1e21_V_per_m2": 2.95, "asymmetry": 0.05, "isotope": "2H", "quadrupole_coupling_size_MHz": 0.204, "highest_NQR_line_MHz": 0.155}, "H11": {"Vzz_1e21_V_per_m2": 2.89, "asymmetry": 0.05, "isotope": "2H", "quadrupole_coupling_size_MHz": 0.2, "highest_NQR_line_MHz": 0.153}, "H12": {"Vzz_1e21_V_per_m2": 2.82, "asymmetry": 0.06, "isotope": "2H", "quadrupole_coupling_size_MHz": 0.195, "highest_NQR_line_MHz": 0.149}, "H13": {"Vzz_1e21_V_per_m2": 2.62, "asymmetry": 0.01, "isotope": "2H", "quadrupole_coupling_size_MHz": 0.181, "highest_NQR_line_MHz": 0.136}, "H14": {"Vzz_1e21_V_per_m2": 2.7, "asymmetry": 0.03, "isotope": "2H", "quadrupole_coupling_size_MHz": 0.186, "highest_NQR_line_MHz": 0.141}, "H15": {"Vzz_1e21_V_per_m2": 2.83, "asymmetry": 0.05, "isotope": "2H", "quadrupole_coupling_size_MHz": 0.195, "highest_NQR_line_MHz": 0.149}, "Cr": {"Vzz_1e21_V_per_m2": 3.53, "asymmetry": 0.03, "isotope": "53Cr", "quadrupole_coupling_size_MHz": 12.8, "highest_NQR_line_MHz": 6.4}, "C1": {"Vzz_1e21_V_per_m2": 3.26, "asymmetry": 0.07}, "C2": {"Vzz_1e21_V_per_m2": 2.84, "asymmetry": 0.13}, "C3": {"Vzz_1e21_V_per_m2": 2.87, "asymmetry": 0.13}, "C4": {"Vzz_1e21_V_per_m2": 2.94, "asymmetry": 0.56}, "C5": {"Vzz_1e21_V_per_m2": 3.23, "asymmetry": 0.09}, "C6": {"Vzz_1e21_V_per_m2": 3.02, "asymmetry": 0.37}, "C7": {"Vzz_1e21_V_per_m2": 3.95, "asymmetry": 0.04}, "C8": {"Vzz_1e21_V_per_m2": 2.66, "asymmetry": 0.16}, "C9": {"Vzz_1e21_V_per_m2": 2.79, "asymmetry": 0.47}, "C10": {"Vzz_1e21_V_per_m2": 3.3, "asymmetry": 0.12}, "C11": {"Vzz_1e21_V_per_m2": 2.96, "asymmetry": 0.12}, "C12": {"Vzz_1e21_V_per_m2": -1.01, "asymmetry": 0.72}, "C13": {"Vzz_1e21_V_per_m2": -6.28, "asymmetry": 0.05}, "C14": {"Vzz_1e21_V_per_m2": 2.68, "asymmetry": 0.43}, "C15": {"Vzz_1e21_V_per_m2": 0.9, "asymmetry": 0.82}, "C16": {"Vzz_1e21_V_per_m2": -6.22, "asymmetry": 0.07}, "C17": {"Vzz_1e21_V_per_m2": -6.21, "asymmetry": 0.07}, "C18": {"Vzz_1e21_V_per_m2": 3.02, "asymmetry": 0.56}, "O1": {"Vzz_1e21_V_per_m2": -1.07, "asymmetry": 0.12, "isotope": "17O", "quadrupole_coupling_size_MHz": 0.663, "highest_NQR_line_MHz": 0.198}, "O2": {"Vzz_1e21_V_per_m2": -0.82, "asymmetry": 0.59, "isotope": "17O", "quadrupole_coupling_size_MHz": 0.507, "highest_NQR_line_MHz": 0.143}, "O3": {"Vzz_1e21_V_per_m2": -0.91, "asymmetry": 0.3, "isotope": "17O", "quadrupole_coupling_size_MHz": 0.562, "highest_NQR_line_MHz": 0.166}}}, "ground_state": {"method": "r²SCAN+rVV10", "program": "dft", "energy_above_hull_meV_per_atom": 273, "magnetic_order": "none"}, "notes_on_the_results": {"notes": ["By Löwdin's projections, N's p orbital along the axis of Vzz holds 1.61 electrons, and the two across it 1.15 each on average. These counts move charge from anions to cations, so they compare only between sites with like neighbours, and to about 0.03 electron. In our tests such counts followed large changes of a gradient, but not always those of about 10%.", "Where the asymmetry is near 1, Vzz's sign and axis say little.", "The remaining notes are on the crystal's structure and ground state.", "Its volume ends 5% smaller than in the measured structure from which it began. The calculation leaves out thermal and zero-point expansion."]}, "run_times": {"this_property": ["r²SCAN+rVV10 single point with electric field gradients (76 atoms, 60 k-points): 68 s on 16 vCPUs (Intel Xeon).", "r²SCAN+rVV10 single point (76 atoms, 60 k-points): 2.0 min on 16 vCPUs (Intel Xeon).", "Together these used 50 vCPU-minutes."]}}